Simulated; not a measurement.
{"formula": "Fr5RbH6", "space_group": "C2/m", "property": "refractive index and optical absorption", "method": {"name": "r²SCAN+rVV10 by independent particles, moved to HSE06's gap, without excitons, local fields, phonons or spin–orbit coupling", "program": "dft", "known_error": "In our tests on 54 crystals with direct gaps over 1.2 eV, it missed the refractive index measured below the gap by 3% on average, while Abbe numbers were about a quarter too high, and absorption near the edge was often only half the measured."}, "notes": ["The onsets share the error of HSE06's gap. In our tests on 150 semiconductors to which it gave 1 to 4 eV, HSE06 missed the measured gap by 0.3 eV on average, and was up to about 1 eV too narrow in ionic ones.", "The remaining notes are on the crystal's structure and ground state.", "Nearly all the compounds of Fr from which the hull is built are copies of like elements' compounds, so a missing competing phase is likelier than usual.", "The gap in r²SCAN+rVV10 is typically 20 to 30% too narrow, by our tests."], "structure": {"cell": {"a": 7.756, "b": 13.431, "c": 7.752, "beta": 109.52}, "sites": [["Fr", "2a", 0, 0, 0], ["Fr", "4g", 0, 0.3308, 0], ["Fr", "4h", 0, 0.1663, 0.5], ["Rb", "2d", 0, 0.5, 0.5], ["H", "4i", 0.2639, 0, 0.7453], ["H", "8j", 0.2389, 0.3412, 0.7409]], "relaxed_in": "r²SCAN+rVV10", "starting_structure": "a guess, made by putting other elements into another crystal's structure, with its cell estimated from like compounds, by learned potentials and a fit to DFT's volumes"}, "values": {"refractive_index_at_long_wavelengths": 1.78, "electronic_permittivity": 3.18, "refractive_index_at_589_nm": 1.86, "birefringence_at_long_wavelengths": 0.001, "birefringence_at_589_nm": 0.001, "abbe_number": 10, "onset_of_direct_absorption_at_1_per_μm_eV": 2.89, "onset_above_band_gap_eV": 0.02, "onset_of_direct_absorption_at_10_per_μm_eV": 3.64, "direct_absorption_at_589_nm_per_μm": 0, "efficiency_of_an_ideal_solar_cell_0.5_μm_thick_by_direct_absorption_percent": 5.9}, "ground_state": {"method": "r²SCAN+rVV10", "program": "dft", "energy_above_hull_meV_per_atom": 5, "magnetic_order": "none"}, "notes_on_the_results": {"notes": ["Every transition is moved up by 0.60 eV, which makes the least direct gap 2.88 eV, as in HSE06. That is also its band gap, to within 0.02 eV.", "The transition across r²SCAN+rVV10's least direct gap, at Γ, is allowed: its Kane energy 2|p|²/m is 1.38 eV, as a mean over polarisations.", "The polarisations' onsets lie close together: their spread, from where one reaches 1 per μm to where all do, is 0.01 eV.", "Up to 10 eV, the mean ε₂, smoothed by 0.1 eV, has peaks of 2.2 at 4.5 eV, 3.4 at 6.2 eV and 3.5 at 7.4 eV.", "Sunlight (AM1.5G) offers 2.6 mA/cm² above the band gap of 2.87 eV, of which a film 500 nm thick on a mirror, with no reflection at its front, absorbs 2.5. With only the radiative loss of a perfect absorber with that gap, a film's efficiency would be 5.9%."]}, "run_times": {"this_property": ["HSE06 single point with band energies (12 atoms, 3×3×3 k-mesh, bands at 3 k-points): 19 s on 16 vCPUs (Intel Xeon).", "r²SCAN+rVV10 single point with independent-particle optics, 2 runs (12 atoms, 60 k-points): 70 s (1 k-point for the optics, 24 empty bands) and 16 min (67 empty bands, k·p interpolation between the k-points) on 4 vCPUs (Intel Xeon).", "Together these used 73 vCPU-minutes."]}}